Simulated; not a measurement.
{"formula": "C9H5N3", "space_group": "P2_1/c", "property": "point defect", "of": {"defect": "N vacancy", "site": ["N", "4e", 0.3819, 0.0381, 0.6582]}, "method": {"name": "r²SCAN+rVV10 supercell at one k-point, searched from several starting structures in PBEsol, corrected for its size, and set against HSE06's band edges", "program": "VASP 6.6.1, with our DFT code for the band edges and the permittivity, and pydefect 0.10.1 for the correction", "known_error": "Seven anion vacancies' levels were 0.6 eV from measured ones on average; formation energies were 0.5 eV off for Schottky and Frenkel pairs, nearly all in halides, and a like calculation of neutral oxygen vacancies was 0.8 eV off."}, "notes": ["Charges from +3 to −1 were calculated, in a supercell of 204 atoms whose images lie 10.8 Å apart. There, at one mean-value k-point, away from Γ, VASP relaxed 16 defect structures with PBEsol, and then, with r²SCAN+rVV10, the best at each charge that the defect held. A relaxation stops, often at its first step in the second functional, once it is predicted to gain under 4 meV more in the first or 8 meV in the second, and that gain is counted. One that runs out of steps may have up to 50 meV left. The size correction (after Kumagai and Oba) uses a static permittivity of 2.7 to 4.3 by axis. Of three sites it is on the one that is lowest at a charge of +1, by 0.06 and 2.83 eV in PBEsol. Its other charges were started only there, and on another site its levels may differ.", "The remaining notes are on the crystal's structure and ground state.", "In a crystal of molecules, the gap in r²SCAN+rVV10 was typically 35 to 45% narrower than by G₀W₀ in our tests."], "caution": "Some of these results are doubtful; see the notes after them.", "structure": {"cell": {"a": 3.74, "b": 18.731, "c": 10.029, "beta": 92.03}, "sites": [["C", "4e", 0.0531, 0.1709, 0.4206], ["C", "4e", 0.1231, 0.1057, 0.4776], ["C", "4e", 0.1654, 0.2346, 0.4849], ["C", "4e", 0.3147, 0.1023, 0.6015], ["C", "4e", 0.3136, 0.6026, 0.6631], ["C", "4e", 0.3532, 0.233, 0.6048], ["C", "4e", 0.3509, 0.028, 0.1642], ["C", "4e", 0.4341, 0.167, 0.6653], ["C", "4e", 0.4354, 0.5389, 0.7265], ["H", "4e", 0.0303, 0.0564, 0.4315], ["H", "4e", 0.0947, 0.6743, 0.1741], ["H", "4e", 0.0989, 0.215, 0.9379], ["H", "4e", 0.1634, 0.6002, 0.5685], ["H", "4e", 0.4412, 0.2183, 0.1543], ["N", "4e", 0.2703, 0.0805, 0.1102], ["N", "4e", 0.3769, 0.6653, 0.7168], ["N", "4e", 0.3819, 0.0381, 0.6582]], "relaxed_in": "r²SCAN+rVV10", "starting_structure": "a measured one from the Crystallography Open Database"}, "values": {"host_band_gap_eV": 3.13, "stable_charges": [1, 0, -1], "transition_levels": [{"charges": "+1/0", "above_valence_band_eV": 0.03, "below_conduction_band_eV": 3.1}, {"charges": "0/-1", "above_valence_band_eV": 2.14, "below_conduction_band_eV": 0.98}], "formation_energy_with_fermi_level_at_valence_band_top_eV": {"+1": 0.87, "0": 0.9, "-1": 3.04}, "formation_energy_with_fermi_level_in_mid_gap_eV": 0.9, "growth_for_these_energies": {"chemical_potentials_from_elements_at_0_K_eV": {"N": -0.14}, "in_equilibrium_with": ["the phases into which the crystal would decompose, in its place", "elemental C", "solid NH₃ from the Materials Project", "solid C₃H₆N₆"]}, "unpaired_electrons": {"+1": 0, "0": 1, "-1": 0}, "capture_of_a_carrier": {"charge_before": -1, "captures": "hole", "zero_phonon_line_eV": 2.14, "relaxation_energy_eV": 0.23, "mean_phonon_energy_meV": 108, "huang_rhys_factor": null, "classical_barrier_to_nonradiative_capture_eV": 3.96, "emission_peak_if_radiative_eV": 1.91, "emission_width_at_300_K_eV": 0.38}}, "ground_state": {"method": "r²SCAN+rVV10", "program": "our DFT code", "energy_above_hull_meV_per_atom": 285, "magnetic_order": "none"}, "notes_on_the_results": {"notes": ["Aligned by the mean electrostatic potential, HSE06's valence-band top lies 0.29 eV below r²SCAN+rVV10's, and its conduction-band bottom 0.39 eV above r²SCAN+rVV10's, whose gap is 2.45 eV with the supercell's settings. Unless it is said below, a deep level stays put while those edges move, so its depth changes by that edge's shift.", "At a charge of +1, one N atom nearby moves 1.4 Å, to lie between two empty sites, and then has 1 C at 1.17 Å, and two C have formed a bond of 1.40 Å. At a charge of 0, with one unpaired electron and 62% of the atoms' spin on two C and two N, one N atom nearby moves 1.3 Å, to lie between two empty sites, and then has 1 C at 1.17 Å, and two C have formed a bond of 1.43 Å. At a charge of −1, one N atom nearby moves 1.2 Å, to lie between two empty sites, and then has 1 C at 1.17 Å, and two C have formed a bond of 1.44 Å.", "By these energies the crystal can't form from H₂ and N₂ at 1000 K and 1 bar (−0.71 eV for H and −1.03 eV for N), so, of the growths that its competing phases allow, the one that needs the least of those gases is taken, whether or not it is the best. These energies put the crystal 285 meV per atom above its competing phases of other formulas, so it is taken as level with them, which narrows the chemical potentials' range or fixes them.", "At a charge of −1 the defect can capture a hole from the valence-band top, which frees 2.14 eV. The atoms then move, by 4.5 amu^½ Å in mass-weighted distance, and give 0.23 eV to phonons, so the emission peaks at 1.91 eV. Of that relaxation, 0.08 eV is the correction for the cell's size, mostly for the ions' polarisation beyond it. The motion and its forces are only those within the cell. By the forces that set off that motion, the phonons' mean energy is 108 meV, and so the Huang–Rhys factor is 2.1. That makes the band 0.37 eV wide at half its height in the cold, and 0.38 eV at 300 K. The two states' parabolas cross 4.0 eV up, which is the classical barrier to capture without light. Any error in HSE06's gap passes into these energies. Stiff modes rule the phonons' mean energy, and far softer ones the atoms' motion, so that Huang–Rhys factor can't be trusted. The hole is taken from its band's edge, though by this method it first traps itself in this crystal, by perhaps 0.17 eV, which would lower the zero-phonon line by as much. In our tests in GaN, this method's emission peaks were 0.15 to 0.9 eV too low.", "With the Fermi level less than 0.09 eV below the conduction-band bottom its energy is below zero, so it would form until it had pushed the Fermi level back. No growth is in equilibrium with so unstable a crystal. Its own atoms' chemical potentials are on average 0.28 eV higher than those that are used, and one element's may be many times that, which would shift the formation energies, but not the levels.", "The level (+1/0) lies inside r²SCAN's own valence band, and would leave the gap if it moved with that edge to HSE06's. The level (+1/0) lies so near the valence-band top that the charge +1 may not be stable. By this method, the last hole at a charge of +1 is bound hardly more deeply, if at all, than one that traps itself in the perfect crystal, which gains perhaps 0.17 eV with its self-interaction avoided. So it may belong or pass to the host, and that charge may not be stable. Only the nearest neighbours are listed, so longer bonds may be left out. HSE06 often makes so wide a gap too narrow, by a few tenths of an eV or, in the widest, by over 2 eV, so levels may lie further from one edge or both than is given, and one just inside the true gap may be missed. The edges' error also passes into the formation energies of charged states, and of those with a shallow or localised carrier."]}, "run_times": {"this_property": ["Our DFT code, r²SCAN single point, 2 runs (68 atoms): 14 s (16 k-points) and 38 s (54 k-points) on 16 vCPUs (Intel Xeon).", "Our DFT code, r²SCAN single point with band energies, 3 runs (68 atoms): from 13 s (28 k-points, bands at 4 k-points) to 19 s (16 k-points, bands at 12 k-points) on 16 vCPUs, summing to 49 s.", "Our DFT code, HSE06 single point with band energies (68 atoms, 12 k-points, bands at 2 k-points): 5.1 min on 32 vCPUs (Intel Xeon).", "Our DFT code, r²SCAN DFPT Γ-point phonons, permittivity and Born charges with their ground state (68 atoms, 20 k-points, further k-points of its own for the field's response): 2.5 min on 16 vCPUs (AMD EPYC).", "pydefect, finite-size charge corrections, 16 runs: 2 to 5 s each on 4 vCPUs, summing to 55 s.", "Its runs, timed or not, include those on the perfect crystal, and any on an element, but not those behind its hull of competing phases."]}}